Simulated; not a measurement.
{"series": "CH2C(CH)N* → CH2CCH* + N*, on the clean faces of conductors", "what_changes": "the face", "about": "These values are gathered from the members' own records, and the series may have further members that aren't given here. A pair of members is compared in the methods that have both. The methods disagree on it if two put it in opposite orders, each by more than any stated margin, and it's otherwise too close to tell if one is within that margin. Signs are counted likewise. A percentage is null where the mean size is within the margin. Agreement between methods doesn't show that they're right.", "quantities": [{"quantity": "the reaction's energy, in eV", "methods_and_checks": ["Plane-wave PAW DFT. rev-vdW-DF2 made the structures and vibrations, from starts that learned potentials proposed, and r²SCAN+rVV10, optB88-vdW and RPBE are single points on those structures. optB88-vdW is close kin to rev-vdW-DF2, so their agreement shows little, and RPBE has no dispersion, so it binds large fragments too weakly. A star marks what is adsorbed. Each fragment is alone in its cell on a clean face, where a film that grows is crowded and rough. Energies are electronic, with no zero-point energy unless they say so. Against 9 binding energies of H, O and small molecules on Ru, Rh and Ir, derived from measurements, the mean absolute error was 0.33 eV (29% of the mean size) in rev-vdW-DF2, 0.49 (43%) in r²SCAN+rVV10, 0.33 (29%) in optB88-vdW and 0.29 (25%) in RPBE. In rev-vdW-DF2, all of them were too strong. RPBE's error is mostly that of NH₃ and two alkanes, which it binds too weakly or not at all. In rev-vdW-DF2, 7 differences between them of over 0.2 eV (0.61 on average) were 25% off, and 100% had the right sign. So rev-vdW-DF2 missed our pass mark (0.2 eV and 25%, with differences under 50% off and 85% right in sign). Trends between faces are barely tested. No measured case had a halogen, a precursor or a large ligand, or was on Mo or a compound."], "members": [{"member": "NiSi(010)", "rev-vdW-DF2": -0.86, "r²SCAN+rVV10": -1.09, "optB88-vdW": -0.89, "RPBE": -0.83}, {"member": "θ-CuAl₂(001)", "note": "CH2C(CH)N* moves an atom of the slab by 1.01 Å, so it doesn't simply lie on the face as that was cut.", "rev-vdW-DF2": -0.63, "r²SCAN+rVV10": -0.68, "optB88-vdW": -0.69, "RPBE": -0.62}, {"member": "θ-CuAl₂(101)", "note": "N* moves an atom of the slab by 0.82 Å, so it doesn't simply lie on the face as that was cut.", "rev-vdW-DF2": -0.03, "r²SCAN+rVV10": -0.01, "optB88-vdW": -0.17, "RPBE": -0.1}], "agreement": {"margin": 0.05, "all methods but RPBE": {"on_each_member's_sign": {"agree": 2, "disagree": 0, "too_close_to_tell": 1}, "on_each_pair's_order": {"agree": 3, "disagree": 0}}, "all methods": {"on_each_member's_sign": {"agree": 2, "disagree": 0, "too_close_to_tell": 1}, "on_each_pair's_order": {"agree": 3, "disagree": 0}}, "r²SCAN+rVV10 against rev-vdW-DF2": {"on_each_member's_sign": {"agree": 2, "disagree": 0, "too_close_to_tell": 1}, "on_each_pair's_order": {"agree": 3, "disagree": 0}, "mean_difference": -0.0867, "mean_absolute_difference_as_percent_of_the_mean_size": 19.7, "mean_absolute_difference_in_changes_between_members_as_percent_of_their_mean_size": 30.1}, "optB88-vdW against rev-vdW-DF2": {"on_each_member's_sign": {"agree": 2, "disagree": 0, "too_close_to_tell": 1}, "on_each_pair's_order": {"agree": 3, "disagree": 0}, "mean_difference": -0.0767, "mean_absolute_difference_as_percent_of_the_mean_size": 15.1, "mean_absolute_difference_in_changes_between_members_as_percent_of_their_mean_size": 13.3}, "RPBE against rev-vdW-DF2": {"on_each_member's_sign": {"agree": 2, "disagree": 0, "too_close_to_tell": 1}, "on_each_pair's_order": {"agree": 3, "disagree": 0}, "mean_difference": -0.01, "mean_absolute_difference_as_percent_of_the_mean_size": 7.2, "mean_absolute_difference_in_changes_between_members_as_percent_of_their_mean_size": 12.0}}}, {"quantity": "the barrier, as the rise from the reactants to the highest of them, the top and the products, in eV", "methods_and_checks": ["Plane-wave PAW DFT. rev-vdW-DF2 made the structures and vibrations, from starts that learned potentials proposed, and r²SCAN+rVV10, optB88-vdW and RPBE are single points on those structures. optB88-vdW is close kin to rev-vdW-DF2, so their agreement shows little, and RPBE has no dispersion, so it binds large fragments too weakly. A star marks what is adsorbed. Each fragment is alone in its cell on a clean face, where a film that grows is crowded and rough. Energies are electronic, with no zero-point energy unless they say so. Against 15 barriers of small molecules on Ru, Rh, Ir and NiAl, derived from measurements (three are those of functionals that match molecular beams, one of them RPBE), the mean absolute error was 0.41 eV (46% of the mean size) in rev-vdW-DF2, 0.50 (55%) in r²SCAN+rVV10, 0.35 (39%) in optB88-vdW and 0.16 (18%) in RPBE. On average rev-vdW-DF2 put the 7 from the gas 0.56 eV (77%) too low, the 5 splittings on the surface 0.29 eV (31%) too low and the 3 recombinations 0.28 eV (22%) too high. In rev-vdW-DF2, 29 differences between them of over 0.2 eV (0.87 on average) were 58% off, and 86% had the right sign. So rev-vdW-DF2 missed our pass mark (0.2 eV and 25%, with differences under 50% off and 85% right in sign). RPBE met it. Trends between faces are barely tested. No measured case had a halogen, a precursor or a large ligand, or was on Mo or a silicide."], "members": [{"member": "NiSi(010)", "rev-vdW-DF2": 1.38, "r²SCAN+rVV10": 1.48, "optB88-vdW": 1.34, "RPBE": 1.33}, {"member": "θ-CuAl₂(001)", "note": "CH2C(CH)N* moves an atom of the slab by 1.01 Å, so it doesn't simply lie on the face as that was cut.", "rev-vdW-DF2": 1.37, "r²SCAN+rVV10": 1.49, "optB88-vdW": 1.35, "RPBE": 1.37}, {"member": "θ-CuAl₂(101)", "note": "N* moves an atom of the slab by 0.82 Å, so it doesn't simply lie on the face as that was cut. The top moves an atom of the slab by 0.86 Å, so it doesn't simply lie on the face as that was cut.", "rev-vdW-DF2": 1.03, "r²SCAN+rVV10": 1.03, "optB88-vdW": 0.92, "RPBE": 0.91}], "agreement": {"margin": 0.05, "all methods but RPBE": {"on_each_member's_sign": {"agree": 3, "disagree": 0}, "on_each_pair's_order": {"agree": 2, "disagree": 0, "too_close_to_tell": 1}}, "all methods": {"on_each_member's_sign": {"agree": 3, "disagree": 0}, "on_each_pair's_order": {"agree": 2, "disagree": 0, "too_close_to_tell": 1}}, "r²SCAN+rVV10 against rev-vdW-DF2": {"on_each_member's_sign": {"agree": 3, "disagree": 0}, "on_each_pair's_order": {"agree": 2, "disagree": 0, "too_close_to_tell": 1}, "mean_difference": 0.0733, "mean_absolute_difference_as_percent_of_the_mean_size": 5.8, "mean_absolute_difference_in_changes_between_members_as_percent_of_their_mean_size": 34.3}, "optB88-vdW against rev-vdW-DF2": {"on_each_member's_sign": {"agree": 3, "disagree": 0}, "on_each_pair's_order": {"agree": 2, "disagree": 0, "too_close_to_tell": 1}, "mean_difference": -0.0567, "mean_absolute_difference_as_percent_of_the_mean_size": 4.5, "mean_absolute_difference_in_changes_between_members_as_percent_of_their_mean_size": 25.7}, "RPBE against rev-vdW-DF2": {"on_each_member's_sign": {"agree": 3, "disagree": 0}, "on_each_pair's_order": {"agree": 2, "disagree": 0, "too_close_to_tell": 1}, "mean_difference": -0.0567, "mean_absolute_difference_as_percent_of_the_mean_size": 4.5, "mean_absolute_difference_in_changes_between_members_as_percent_of_their_mean_size": 34.3}}}]}